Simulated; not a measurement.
{"formula": "ZrCoSi", "space_group": "Pnma", "property": "plasma frequency and Fermi velocity", "method": {"name": "r²SCAN", "program": "The DFT code and BoltzTraP2 26.3.1", "known_error": "In our tests on 28 metals, its plasma frequencies missed the measured ones by 13% in the median and were mostly too high, most of all in the magnets Fe and FeSn, at 1.7 and 2.6 times the measured."}, "notes": ["BoltzTraP2 interpolated the bands from 208 irreducible k-points. The sums over the Fermi surface are at 300 K, without spin–orbit coupling. The plasma frequency is Drude's, unscreened. All electrons are taken to have one mean free path λ, which isn't calculated. Correlations that make electrons heavier are left out.", "These are the figures of the magnetic order that is given, and can change much with that order.", "The remaining notes are on the crystal's structure and ground state.", "r²SCAN can give a metal moments that are too large, or that the real one lacks, and can choose the wrong order."], "caution": "The crystal's structure or ground state is in some doubt; see the notes after the results.", "structure": {"cell": {"a": 6.448, "b": 3.896, "c": 7.056}, "sites": [["Zr", "4c", 0.0013, 0.25, 0.1955], ["Co", "4c", 0.1495, 0.25, 0.5658], ["Si", "4c", 0.2854, 0.25, 0.8948]], "relaxed_in": "r²SCAN", "starting_structure": "a calculated one from the Materials Project"}, "values": {"plasma_frequency_eV": 1.85, "rms_fermi_velocity_1e5_m_per_s": 2.08, "resistivity_times_mean_free_path_1e-16_ohm_m2": 32.6, "lowest_plasma_frequency_eV": 1.8, "highest_plasma_frequency_eV": 1.88, "resistivity_times_mean_free_path_along_best_axis_1e-16_ohm_m2": 31.0, "resistivity_times_mean_free_path_along_worst_axis_1e-16_ohm_m2": 33.9, "spin_polarisation_of_current_percent": -9}, "ground_state": {"method": "r²SCAN", "program": "dft", "energy_above_hull_meV_per_atom": 0, "magnetic_order": "ferromagnetic", "kind_of_order_is_decided_in_this_method": false}, "notes_on_the_results": {"notes": ["The plasma frequency is 1.88 eV along a, 1.86 along c and 1.80 along b, with a root mean square of 1.85.", "The resistivity times λ is 31.0 × 10⁻¹⁶ Ω m² along b, 32.9 along c and 33.9 along a, with a harmonic mean of 32.6.", "The mean plasma frequency is 1.25 eV for the majority spin and 1.36 eV for the minority spin, which add in squares. In these sums the two spins have 0.26 and 0.19 states per eV and atom, with root-mean-square velocities of 1.84 and 2.38 × 10⁵ m/s. With one relaxation time, the current's spin polarisation is 9%, in favour of the minority spin.", "The remaining notes are on the crystal's structure and ground state.", "The magnetic order is undecided, since the lowest states are too close to rank with confidence."]}, "run_times": {"this_property": ["r²SCAN single point with band energies, 3 runs (12 atoms, 560 k-points, spin-polarised): from 36 s (bands at 208 k-points) to 79 s (bands at 90 k-points) on 16 vCPUs (AMD EPYC), summing to 2.6 min.", "BoltzTraP2, band interpolation and Boltzmann transport, 2 runs (12 atoms): 4 s (15 bands, 90 irreducible k-points) and 4 s (14 bands, 208 irreducible k-points) on 4 vCPUs (Intel Xeon).", "Together these used 43 vCPU-minutes."]}}